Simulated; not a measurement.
{"formula": "Bi4GeTe7", "space_group": "P-3m1", "property": "an insulator's quasiparticle gap, with spin–orbit coupling", "method": {"name": "G₀W₀ with spin–orbit coupling, starting from the crystal as relaxed in r²SCAN+rVV10", "program": "dft", "run_in": "G₀W₀ with spin–orbit coupling", "as_run": ["G₀W₀ from r²SCAN, by the DFT code, on the structure that r²SCAN+rVV10 relaxed in the DFT code, with the screening's full dependence on frequency and without phonons."], "in_general": "One step of many-body perturbation theory corrects the band edges, usually r²SCAN's. With elements beyond Ni, each then moves as spin–orbit coupling moves it in r²SCAN. Excitons and phonons are left out. On 23 heavy-atom crystals it missed measured gaps by 0.2 eV on average and 0.9 at worst, mostly too wide. Beyond those, CsF's was 0.8 too narrow. Copper's filled d levels make gaps about 1 eV too narrow, probably partly because our basis is incomplete. The DFT code calculates the quasiparticle levels, and r²SCAN's with and without the coupling. Our own scripts extrapolate the first in plane waves and k-points, interpolate them onto the crystal's denser bands, and add the coupling's effect.", "caveats": ["The real crystal has Ge and Bi partly mixed. This is an ordered model of it."]}, "caution": "Some of these results are doubtful; see the notes after them.", "values": {"band_gap_by_G₀W₀_plus_r²SCAN's_shift_by_spin–orbit_coupling_in_eV": null, "least_direct_gap_by_G₀W₀_plus_r²SCAN's_shift_by_spin–orbit_coupling_in_eV": null, "excess_of_the_least_direct_gap_over_the_band_gap_by_G₀W₀_plus_r²SCAN's_shift_by_spin–orbit_coupling_in_eV": null}, "structure": {"cell": {"a": 4.359, "c": 24.436}, "sites": [["Bi", "2d", "1/3", "2/3", 0.1523], ["Bi", "2d", "1/3", "2/3", 0.4159], ["Ge", "1a", 0, 0, 0], ["Te", "1b", 0, 0, 0.5], ["Te", "2c", 0, 0, 0.2231], ["Te", "2d", "1/3", "2/3", 0.6549], ["Te", "2d", "1/3", "2/3", 0.9329]], "relaxed_in": "r²SCAN+rVV10", "starting_structure": "a calculated one from the Materials Project"}, "notes_on_the_results": {"notes": ["G₀W₀ from r²SCAN, by the DFT code, on the structure that r²SCAN+rVV10 relaxed in the DFT code, with the screening's full dependence on frequency and without phonons.", "Band gap by G₀W₀, without spin–orbit coupling: 0.99 eV, direct, at A.", "The gap with the coupling isn't given as a value. The coupling leaves r²SCAN with little or no gap. Adding its shifts all the same would leave 0.18 eV, which may be far out and doesn't count as a result.", "In r²SCAN without rVV10, G₀W₀'s two edge states lie 0.81 eV apart. With bare exact exchange in place of r²SCAN's exchange and correlation they would lie 4.5 eV apart, so screening takes back 3.5 eV. The quasiparticles' weights Z are 0.76 at the top and 0.77 at the bottom.", "Convergence: 36 k-points, with the screening and the empty bands cut off at 100 eV, give an unconverged 0.89 eV. Extrapolating the mesh, from 16 and 36 points, changes that by +0.02 eV. Extrapolating the basis, by runs with harder PAW files and cutoffs of up to 260 eV on a coarser mesh, and by a remainder that is fitted to higher cutoffs in small cells, changes it by +0.08 eV. An edge lies between the mesh's points, where the correction is interpolated. The numerical error is about ±0.06 eV, mostly from the basis."], "on_the_method": {"caveats": ["An edge lies between the mesh's points, where the correction is interpolated. The numerical error is about ±0.06 eV, mostly from the basis."]}}, "run_times": {"this_calculation": ["G₀W₀@r²SCAN quasiparticle energies with their ground state, 3 runs (12 atoms): from 14 s (16 k-points, 1,006 bands, 100 eV screening cutoff) to 36 s (4 k-points, 2,044 bands, 165 eV screening cutoff) on 16 vCPUs, summing to 85 s.", "G₀W₀@r²SCAN quasiparticle energies with their ground state, 2 runs (12 atoms, 4 k-points): 18 s (1,006 bands, 100 eV screening cutoff) and 40 s (1,092 bands, 105 eV screening cutoff) on 4 vCPUs (AMD EPYC).", "G₀W₀@r²SCAN quasiparticle energies with their ground state (12 atoms, 4 k-points, 3,937 bands, 260 eV screening cutoff): 96 s on 60 vCPUs (Intel Xeon).", "r²SCAN+rVV10 single point with band energies, 2 runs (12 atoms, 98 k-points): 15 s (bands at 5 k-points) and 18 s (bands at 1 k-point) on 4 vCPUs (AMD EPYC).", "r²SCAN single point, 2 runs (12 atoms): 7 s (27 k-points) and 13 s (144 k-points) on 4 vCPUs (AMD EPYC).", "r²SCAN single point with band energies (12 atoms, 98 k-points, bands at 39 k-points): 8 s on 16 vCPUs (AMD EPYC).", "r²SCAN single point with band energies, 2 runs (12 atoms, 98 k-points): 11 s (bands at 3 k-points) and 25 s (bands at 1 k-point) on 4 vCPUs (AMD EPYC).", "r²SCAN+SOC single point with band energies (12 atoms, 36 k-points, with a search for the band edges over many further k-points): 22 s on 16 vCPUs (AMD EPYC).", "Together these used 2.3 vCPU-hours."]}}